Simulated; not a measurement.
{"formula": "FeSe2", "space_group": "Pnnm", "property": "sound speeds, the Debye temperature, and rough estimates of the thermal conductivity", "method": {"name": "Christoffel's equation for sound, starting from the crystal as relaxed in rVV10", "program": "VASP 6.6.1", "run_in": "rVV10", "by_quantity": ["Debye temperature, longitudinal speed of sound, transverse speed of sound: rVV10, from the elastic constants"], "in_general": "The elastic constants, from strained cells in the ground state's own method, give the speeds and the Debye temperature. Cahill's model gives the conductivity of a glass, and Slack's formula a rough one for the crystal, with no scattering calculated and the anharmonicity guessed from Poisson's ratio. In our test on 51 measured crystals, with r²SCAN's elastic constants, Slack's was typically off by a factor of 2.6, either way. The ground state's own program gives the stresses. Our own scripts fit the elastic constants to them, and apply the published formulas."}, "structure": {"cell": {"a": 4.883, "b": 5.866, "c": 3.643}, "sites": [["Fe", "2a", 0, 0, 0], ["Se", "4g", 0.2182, 0.367, 0]], "relaxed_in": "rVV10", "starting_structure": "a measured one from the Crystallography Open Database"}, "values": {"longitudinal_sound_speed_of_a_polycrystal_in_km/s": 5.71, "shear_sound_speed_of_a_polycrystal_in_km/s": 3.51, "Debye_mean_of_the_sound_speeds_in_km/s": 3.85, "highest_sound_speed_in_any_direction_in_km/s": 6.18, "lowest_sound_speed_in_any_direction_in_km/s": 3.09, "acoustic_impedance_of_a_polycrystal_in_MRayl": 38.8, "Debye_temperature_from_the_elastic_constants_in_K": 443, "least_lattice_thermal_conductivity_at_300_K_by_Cahill's_model_in_W/(m_K)": 0.93, "lattice_thermal_conductivity_at_300_K_by_Slack's_formula_in_W/(m_K)": 32.9}, "notes_on_the_results": {"notes": ["Sound, from the elastic constants by VASP's rVV10: in a polycrystal 5.71 km/s lengthwise and 3.51 in shear, from a bulk modulus of 110 GPa, a shear modulus of 83.6 GPa and a density of 6.80 g/cm³. Its acoustic impedance is 38.8 MRayl.", "The three waves' speeds in km/s are 5.42, 3.81 and 3.67 along a; 6.18, 3.81 and 3.09 along b; 5.62, 3.67 and 3.09 along c. Over all directions they range from 3.09 to 6.18.", "Debye temperature: 443 K, from a mean speed of 3.85 km/s, which is over the single crystal's directions and weights the slowest waves most.", "Cahill's model gives 0.93 W/(m K) at 300 K for the conductivity that its lattice would have as a glass, which is roughly the least that it could have.", "Slack's formula gives 33 W/(m K) at 300 K, for 6 atoms in the primitive cell and a Grüneisen parameter of 1.27, which is only guessed from Poisson's ratio, 0.20. No scattering of phonons was calculated."]}, "run_times": {"this_calculation": ["The learned potential PET-OMat, finite-difference Hessian to precondition DFT's relaxation, 6 runs (6 atoms): 10 to 11 s each on 4 vCPUs (AMD EPYC), summing to 64 s.", "VASP, rVV10 relaxation in a fixed cell for the elastic constants, 6 runs (6 atoms, 3,192 k-points): from 11 min (2 steps) to 18 min (3 steps) on 16 vCPUs, summing to 80 min.", "Together these used 21 vCPU-hours."]}}